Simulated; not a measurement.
{"formula": "CsRb2MgF5", "space_group": "Immm", "property": "orbital make-up of the electronic states", "method": {"name": "r²SCAN, with Löwdin's projections of the states", "program": "our DFT code", "known_error": "In our tests on 61 crystals, our DFT code and VASP agreed within 0.05 eV on a centre and 1 point on a share nine times in ten, but another choice of orbitals often changes a share by 10 to 60% of itself, and typically moves a centre by 0.1 eV, or by 0.3 for an early metal's d and 0.7 for a metal's p."}, "notes": ["Our DFT code projects the states on free atoms' orbitals, made orthogonal by Löwdin's method, and our own script averages over energy, so counts and shares are approximate.", "A shell's centre is the mean energy of the middle 80% of its filled states, over all its element's atoms, and its marks are the means around their 10% and 90% points. Its count includes its share of the bonds, so a formally empty shell has one too.", "What a shell has below the lowest energy that is counted, as in the 2s bands of N, O and F, is left out, so its count can be short.", "Energies are from the valence-band top, and states are counted down to −12 eV, or −17 for Cs 5p and Rb 4p. A shell may have gaps between its marks, so its centre is a mean and needn't be a level. Weight in a distant band can pull a mark far out, and the centre too.", "The shares of the highest filled and the lowest empty state are means over any states that are degenerate with them. Those within 0.3 eV can differ, since a flatter band nearby can outweigh that state.", "The empty d shell of Cs isn't projected on, so the other atoms' shares take in part of that weight.", "These states are calculated without spin–orbit coupling, which would split Cs 5p and Rb 4p.", "The remaining notes are on the crystal's structure and ground state.", "The gap of a halide in r²SCAN is typically 25 to 35% too narrow, by our tests."], "caution": "Some of these results are doubtful; see the notes after them.", "structure": {"cell": {"a": 4.084, "b": 6.465, "c": 12.666}, "sites": [["Cs", "2a", 0, 0, 0], ["Rb", "4j", 0.5, 0, 0.2811], ["Mg", "2c", 0.5, 0.5, 0], ["F", "2d", 0.5, 0, 0.5], ["F", "8l", 0, 0.2164, 0.3853]], "relaxed_in": "r²SCAN", "starting_structure": "a calculated one from the Alexandria database"}, "values": {"filled_shells": {"Cs 5p": {"electrons_per_atom": 5.9, "centre_eV": -4.74, "lower_mark_eV": -5.0, "upper_mark_eV": -3.7}, "Rb 4p": {"electrons_per_atom": 6.0, "centre_eV": -7.3, "lower_mark_eV": -7.6, "upper_mark_eV": -7.1}, "F 2p": {"electrons_per_atom": 5.8, "centre_eV": -0.72, "lower_mark_eV": -1.8, "upper_mark_eV": -0.1}}, "shares_within_0.3_eV_of_the_valence_band_top_percent": {"F 2p": 97, "the rest": 3}, "shares_within_0.3_eV_of_the_conduction_band_bottom_percent": {"F 2p": 2, "the rest": 98}, "shares_of_the_highest_filled_state_percent": {"F 2p": 96, "the rest": 4}, "shares_of_the_lowest_empty_state_percent": {"F 2p": 1, "the rest": 99}}, "ground_state": {"method": "r²SCAN", "program": "our DFT code", "energy_above_hull_meV_per_atom": 12, "magnetic_order": "none"}, "notes_on_the_results": {"notes": ["The highest energy at which Cs 5p holds most of the states is −4.23 eV, and the next band begins 1.50 eV above that. The highest energy at which Rb 4p holds most of the states is −6.98 eV, and the next band begins 1.85 eV above that.", "The rest of the states lies in shells that aren't named, such as most elements' outer s, or in no orbital, as between the atoms. At the conduction-band bottom it is so large that the named shells are a poor description. Most metals' empty p shells aren't projected on, so their neighbours' counts and shares take in part of that weight."]}, "run_times": {"this_property": ["Our DFT code, r²SCAN single point with density of states (9 atoms, 7×7×7 k-mesh, 14×14×14 k-mesh for the density of states): 36 s on 16 vCPUs (Intel Xeon)."]}}